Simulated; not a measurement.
{"material": "amorphous Si₆₉Y₂₃B₈ oxide", "family": "silicate glasses and oxynitrides", "design": {"base": "Si", "second": "B", "second_percent": 8, "third": "Y", "third_percent": 23, "fourth": null, "fourth_percent": 0, "nitrogen": 0}, "nominal_atomic_percent": {"B": 2.81, "O": 64.85, "Si": 24.25, "Y": 8.08}, "method": "One cell of this glass, which learned potentials quenched from the melt and DFT then relaxed. One cell's values scatter about the glass's. Springs kept the hot anions from pairing. So fast a quench leaves more disorder than a real glass has, and the composition may really crystallise or unmix. VASP then calculated the cells in r²SCAN+rVV10 at one k-point, without spin. A cell counts as relaxed if no force is over 0.15 eV/Å. A learned potential proposes how the ions follow a strain or a field, and directions in which it slides are pinned. That can leave one cell's modulus a fifth too high. The moduli are Voigt's averages, an upper bound. Neighbours are counted within 1.32 times the cation's usual distance to its three nearest anions, and their means are over the cations. The mean bond length averages each kind of bond's median. The formation energy is from the elements' crystals and molecules, whose runs had their own cutoff and k-meshes, with no correction. The electrons' responses are plain r²SCAN's. The spectrum is of independent electrons on a finer mesh, with the empty bands raised by HSE06's shift. Tauc's line is fitted where α is 30,000 to 200,000 per cm, and no gap is given where it ends well below the cells' lowest transitions. The index is at 633 nm, from ε∞ in a finite field, with that spectrum's dispersion.", "check_against_measurements": {"summary": "Against measurements on dense films and bulk glasses of oxides and oxynitrides, this method's mean error, and its root-mean-square error in a change, were: density 1% low and 5% (45 cases); Young's modulus 18% low and 21% (29 cases); index 1% high and 3% (34 cases); dielectric constant κ 3% low and 37% (76 cases); Tauc gap 13% low and 23% (31 cases, and 1 with no value). Over amorphous materials of all sorts, they were 1% high and 2% for 50 bond lengths, and 1% high and 13% for 53 coordination numbers. No formation energy or thermal conductivity was compared.", "properties": {"density": {"bar": "met", "least_change_taken_as_resolved": "12%"}, "Young's modulus": {"bar": "missed, with an error in a change of 21% (23% among films), against a bar of 11% and 64% for predicting no change", "least_change_taken_as_resolved": "26%"}, "refractive index": {"bar": "missed, with an error in a change of 4.1% among films, against a bar of 3.5% and 19% for predicting no change", "least_change_taken_as_resolved": "7%"}, "dielectric constant κ": {"bar": "missed, with an error in a change of 37% (45% among films), against a bar of 15% and 90% for predicting no change", "least_change_taken_as_resolved": "57%"}, "Tauc gap": {"bar": "missed, with an error in a change of 23%, against a bar of 9% and 39% for predicting no change", "least_change_taken_as_resolved": "26%"}, "mean bond length": {"bar": "missed, with an error in a change of 2.7% among films, against a bar of 2% and 22% for predicting no change", "least_change_taken_as_resolved": "4%"}, "mean coordination number": {"bar": "missed, with an error in a change of 13% (15% among films), against a bar of 10% and 69% for predicting no change", "least_change_taken_as_resolved": "17%"}}}, "caution": "Some of these results are doubtful; see the notes after them.", "atoms_in_the_cell": {"B": 3, "O": 63, "Si": 24, "Y": 7}, "density_g_per_cm3": 2.929, "youngs_modulus_gpa": 76.601, "mean_coordination": 4.382, "mean_bond_length_angstrom": 1.809, "formation_energy_ev_per_atom": -3.106, "bulk_modulus_gpa": 57.925, "shear_modulus_gpa": 29.931, "failures": [], "structure_from_the_learned_potential": {"cubic_cell_side_angstrom": 11.001, "positions_angstrom": {"B": [[6.375, 2.645, 8.41], [10.57, 6.239, 7.061], [9.16, 5.558, 0.339]], "O": [[7.409, 8.148, 6.846], [2.966, 10.102, 8.312], [8.792, 1.791, 10.825], [5.513, 3.008, 1.019], [2.776, 4.96, 8.061], [9.681, 8.797, 1.743], [0.05, 3.802, 4.392], [9.913, 7.431, 6.937], [6.1, 3.149, 9.655], [8.343, 8.479, 10.381], [7.001, 3.261, 4.817], [0.81, 0.498, 9.916], [9.046, 9.945, 6.184], [0.184, 9.959, 3.59], [5.459, 5.411, 10.899], [7.38, 5.5, 6.533], [9.788, 2.854, 8.617], [0.275, 6.224, 3.421], [7.187, 10.305, 0.962], [1.728, 0.305, 5.515], [8.825, 7.923, 4.522], [4.318, 0.843, 9.552], [0.933, 3.88, 9.656], [2.925, 1.594, 7.443], [10.066, 0.352, 1.558], [9.445, 4.609, 10.422], [4.732, 4.1, 3.768], [2.234, 3.609, 2.677], [5.077, 0.141, 7.007], [9.404, 0.128, 8.835], [5.084, 6.857, 6.554], [6.402, 10.053, 9.564], [3.506, 3.722, 10.32], [2.534, 1.381, 1.458], [2.405, 5.166, 4.694], [0.94, 1.428, 3.426], [0.635, 2.528, 6.505], [2.491, 8.673, 10.937], [5.795, 2.894, 7.287], [9.986, 6.727, 0.391], [2.749, 10.486, 3.187], [4.716, 1.281, 3.372], [4.458, 10.876, 1.118], [9.749, 1.385, 5.15], [0.434, 9.846, 7.819], [0.03, 2.68, 1.313], [8.653, 10.543, 3.603], [10.754, 9.158, 10.255], [7.421, 1.607, 8.549], [4.174, 7.247, 9.414], [10.382, 5.472, 8.16], [9.209, 3.777, 6.122], [2.995, 2.667, 5.129], [2.153, 6.003, 10.456], [1.884, 7.727, 8.489], [8.246, 5.417, 1.315], [6.579, 6.606, 8.797], [7.228, 0.569, 5.607], [6.015, 7.911, 0.146], [8.433, 2.47, 2.24], [2.242, 8.526, 6.15], [8.187, 5.235, 4.015], [0.491, 5.855, 6.102]], "Si": [[2.372, 4.638, 9.561], [0.739, 5.275, 4.574], [5.062, 3.854, 10.721], [9.731, 8.318, 0.138], [6.958, 9.203, 10.842], [9.875, 10.181, 2.627], [10.873, 10.438, 9.222], [10.442, 4.234, 9.196], [1.858, 9.109, 7.56], [8.877, 8.294, 6.034], [3.897, 0.44, 8.051], [10.372, 2.835, 5.524], [6.528, 6.721, 7.165], [1.407, 10.956, 3.956], [8.938, 1.652, 9.228], [8.677, 0.172, 5.08], [1.378, 2.334, 2.155], [5.573, 6.795, 10.062], [2.638, 7.459, 9.948], [3.195, 3.877, 3.973], [7.902, 4.458, 5.406], [2.022, 1.792, 6.139], [3.743, 0.528, 2.391], [9.565, 1.886, 1.297]], "Y": [[5.416, 1.91, 5.362], [6.853, 3.909, 2.643], [6.078, 0.936, 0.066], [2.693, 10.769, 10.692], [9.321, 6.704, 2.879], [7.073, 10.406, 7.555], [3.0, 6.497, 6.624]]}}, "structure_relaxed_by_dft": {"cubic_cell_side_angstrom": 10.982, "positions_angstrom": {"B": [[6.355, 2.652, 8.404], [10.553, 6.231, 7.065], [9.131, 5.526, 0.338]], "O": [[7.407, 8.131, 6.86], [2.955, 10.094, 8.295], [8.763, 1.774, 10.809], [5.488, 2.973, 1.023], [2.774, 4.949, 8.04], [9.686, 8.782, 1.729], [0.043, 3.803, 4.377], [9.909, 7.433, 6.951], [6.098, 3.166, 9.648], [8.326, 8.441, 10.37], [6.959, 3.266, 4.816], [0.799, 0.497, 9.9], [9.041, 9.931, 6.175], [0.19, 9.945, 3.589], [5.432, 5.397, 10.911], [7.382, 5.486, 6.546], [9.763, 2.83, 8.591], [0.267, 6.234, 3.41], [7.201, 10.288, 0.959], [1.743, 0.318, 5.508], [8.809, 7.903, 4.527], [4.328, 0.855, 9.535], [0.93, 3.844, 9.633], [2.951, 1.612, 7.418], [10.06, 0.355, 1.55], [9.421, 4.571, 10.408], [4.721, 4.155, 3.709], [2.224, 3.621, 2.653], [5.078, 0.129, 6.995], [9.369, 0.11, 8.819], [5.083, 6.844, 6.562], [6.387, 10.018, 9.549], [3.491, 3.704, 10.303], [2.538, 1.387, 1.446], [2.393, 5.168, 4.684], [0.945, 1.434, 3.412], [0.648, 2.543, 6.497], [2.454, 8.665, 10.915], [5.771, 2.902, 7.282], [9.966, 6.694, 0.386], [2.756, 10.479, 3.176], [4.718, 1.301, 3.366], [4.462, 10.858, 1.108], [9.755, 1.376, 5.132], [0.431, 9.839, 7.783], [0.023, 2.688, 1.298], [8.637, 10.521, 3.591], [10.732, 9.12, 10.205], [7.389, 1.596, 8.547], [4.16, 7.239, 9.415], [10.364, 5.457, 8.159], [9.187, 3.754, 6.123], [2.998, 2.678, 5.092], [2.131, 5.985, 10.433], [1.874, 7.717, 8.465], [8.205, 5.401, 1.308], [6.57, 6.584, 8.81], [7.231, 0.577, 5.611], [5.999, 7.897, 0.168], [8.415, 2.467, 2.248], [2.248, 8.518, 6.122], [8.192, 5.214, 4.019], [0.48, 5.843, 6.095]], "Si": [[2.361, 4.617, 9.539], [0.727, 5.28, 4.564], [5.043, 3.84, 10.715], [9.725, 8.285, 0.131], [6.949, 9.179, 10.829], [9.867, 10.163, 2.617], [10.852, 10.414, 9.194], [10.419, 4.207, 9.18], [1.855, 9.099, 7.533], [8.872, 8.279, 6.038], [3.899, 0.446, 8.038], [10.361, 2.832, 5.515], [6.528, 6.707, 7.177], [1.415, 10.945, 3.952], [8.909, 1.637, 9.211], [8.675, 0.171, 5.069], [1.375, 2.342, 2.137], [5.556, 6.777, 10.068], [2.616, 7.444, 9.93], [3.192, 3.899, 3.942], [7.885, 4.443, 5.41], [2.036, 1.813, 6.12], [3.753, 0.539, 2.383], [9.545, 1.889, 1.298]], "Y": [[5.412, 1.883, 5.373], [6.821, 3.912, 2.638], [6.096, 0.938, 0.07], [2.689, 10.757, 10.678], [9.29, 6.692, 2.877], [7.065, 10.38, 7.543], [3.003, 6.486, 6.597]]}}, "notes_on_the_results": {"known_limit": "Over the 6 cells of amorphous Si₆₉Y₂₃B₈ oxide, 4 of the 16 B atoms have only two neighbours. The learned potential's fast quench often leaves such atoms, so boron's coordination here, and the properties that depend on it, needn't be a real glass's."}, "run_times": ["melt and quench on the learned potential PET-MAD-S 1.6 (with VASP's single points, to correct its pressure), 6 runs (97 to 102 atoms): 6,113 to 8,130 s each on 4 vCPUs (AMD EPYC).", "r²SCAN+rVV10 relaxation in VASP, 6 runs (97 to 102 atoms): 260 to 1,293 s each on 16 vCPUs (AMD EPYC, Intel Xeon).", "r²SCAN response to a field in VASP, 4 runs (97 to 102 atoms): 1,037 to 1,711 s each on 16 vCPUs (AMD EPYC, Intel Xeon).", "r²SCAN+rVV10 force constants in VASP, 4 runs (97 to 102 atoms): 402 to 769 s each on 16 vCPUs (AMD EPYC, Intel Xeon).", "r²SCAN+rVV10 elastic constants in VASP, 6 runs (97 to 102 atoms): 859 to 1,279 s each on 16 vCPUs (AMD EPYC, Intel Xeon).", "HSE06 levels in VASP, 4 runs (97 to 102 atoms): 126 to 238 s each on 16 vCPUs (AMD EPYC, Intel Xeon).", "r²SCAN optical spectrum in VASP, 4 runs (97 to 102 atoms): 423 to 617 s each on 16 vCPUs (AMD EPYC, Intel Xeon).", "r²SCAN response to a field in VASP (again, by damped steps, as the Born charges had missed their sum rule) (97 atoms): 1,401 s on 16 vCPUs (Intel Xeon)."]}